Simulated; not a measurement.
{"formula": "MgGa6", "space_group": "P4/mmm", "property": "plasma frequency and Fermi velocity", "method": {"name": "r²SCAN", "program": "The DFT code and BoltzTraP2 26.3.1", "known_error": "In our tests on 28 metals, its plasma frequencies missed the measured ones by 13% in the median and were mostly too high, most of all in the magnets Fe and FeSn, at 1.7 and 2.6 times the measured."}, "notes": ["BoltzTraP2 interpolated the bands from 999 irreducible k-points. The sums over the Fermi surface are at 300 K, without spin–orbit coupling. The plasma frequency is Drude's, unscreened. All electrons are taken to have one mean free path λ, which isn't calculated. Correlations that make electrons heavier are left out."], "values": {"plasma_frequency_eV": 8.75, "rms_fermi_velocity_1e5_m_per_s": 12.6, "resistivity_times_mean_free_path_1e-16_ohm_m2": 8.48}, "structure": {"cell": {"a": 4.054, "c": 7.879}, "sites": [["Mg", "1a", 0, 0, 0], ["Ga", "1b", 0, 0, 0.5], ["Ga", "1c", 0.5, 0.5, 0], ["Ga", "4i", 0, 0.5, 0.2705]], "relaxed_in": "r²SCAN", "starting_structure": "a calculated one from the Alexandria database"}, "ground_state": {"method": "r²SCAN", "program": "dft", "energy_above_hull_meV_per_atom": 103, "magnetic_order": "none"}, "notes_on_the_results": {"notes": ["On their own k-mesh, these sums have 0.34 states per eV and atom at the Fermi level.", "The resistivity times λ is 8.41 × 10⁻¹⁶ Ω m² in the ab plane and 8.63 along c, with a harmonic mean of 8.48.", "The remaining notes are on the crystal's structure and ground state.", "Another structure of this formula, one from Alexandria in space group P4/nbm, lies 40 meV per atom below the crystal."]}, "run_times": {"this_property": ["r²SCAN single point with band energies, 2 runs (7 atoms, 384 k-points): 11 s (bands at 160 k-points) and 24 s (bands at 65 k-points) on 4 vCPUs.", "r²SCAN single point with band energies, 5 runs (7 atoms, 384 k-points): from 6 s (bands at 320 k-points) to 13 s (bands at 999 k-points) on 16 vCPUs, summing to 38 s.", "BoltzTraP2, band interpolation and Boltzmann transport, 4 runs (7 atoms, 8 bands): from 16 s (160 irreducible k-points) to 31 s (999 irreducible k-points) on 4 vCPUs (AMD EPYC), summing to 87 s.", "Together these used 18 vCPU-minutes."]}}